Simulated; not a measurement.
{"formula": "CuCrO2", "space_group": "R-3m", "property": "the optical frequencies, with the atoms that move in each", "method": {"name": "lattice dynamics at Γ, starting from the crystal as relaxed in optB88-vdW", "program": "VASP 6.6.1", "run_in": "optB88-vdW", "as_run": ["VASP calculated the vibrations at Γ from displacements in optB88-vdW, for the relaxed crystal, in its magnetic order and averaged over that order's domains."], "in_general": "The harmonic frequencies at the zone centre of the primitive cell are calculated in the ground state's own method and magnetic order, for a metal or an insulator. They leave out the longitudinal shift, anharmonicity and the rest of the zone, so they can't show that a crystal is stable. Against 15 or more crystals' measurements, r²SCAN's and HSE06's highest frequency was typically 2 or 3% off, more if soft. Our DFT code gives the force constants, or VASP the forces on displaced atoms, from which our own scripts take them. The scripts impose the crystal's symmetry and the acoustic sum rule, and find the modes."}, "notes": ["VASP calculated the vibrations at Γ from displacements in optB88-vdW, for the relaxed crystal, in its magnetic order and averaged over that order's domains."], "structure": {"cell": {"a": 2.956, "c": 17.349}, "sites": [["Cu", "3a", 0, 0, 0], ["Cr", "3b", 0, 0, 0.5], ["O", "6c", 0, 0, 0.1071]], "relaxed_in": "optB88-vdW", "starting_structure": "a measured one from the Crystallography Open Database"}, "values": {"lowest_optical_vibration_at_Γ_in_cm⁻¹": 138, "highest_vibration_at_Γ_without_the_longitudinal_shift_in_cm⁻¹": 661}, "notes_on_the_results": {"notes": ["Optical vibrations at Γ in cm⁻¹, each with the element that has the largest share of its kinetic energy: 138 (×2, 56% Cu), 365 (52% Cr), 435 (×2, 100% O), 486 (×2, 67% O), 660 (78% O), 661 (100% O). In a polar crystal these are the transverse frequencies.", "Each element's frequency in cm⁻¹, if one of its atoms moved in every primitive cell, all in step, with the other atoms held, as a root mean square over sites and directions: Cu 206, Cr 310 and O 497. That leaves out the forces between an atom and its own copies, the nearest 3.0 Å away, so an atom that moved alone could be far faster. The root mean square of all the frequencies at Γ, with the three acoustic ones as zero, is 397 cm⁻¹."]}, "run_times": {"this_calculation": ["VASP, optB88-vdW forces in one displaced cell for Γ phonons, 24 runs (16 atoms, 96 k-points, spin-polarised): 4.1 to 16 min each on 16 vCPUs, summing to 3.2 h."]}}